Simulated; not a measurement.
{"formula": "Sc3NiPd2Al3", "space_group": "P-62m", "property": "electric field gradients and quadrupole couplings", "method": {"name": "r²SCAN", "program": "our DFT code", "known_error": "In our tests on 74 crystals, 83 quadrupole couplings of various elements lay typically 10% from the measured ones, and within 25% four times in five, though small ones can be far off."}, "notes": ["The gradients are for atoms at rest. Vzz is the tensor's principal value of largest size. A coupling is the size of eQVzz/h, for the isotope's tabulated quadrupole moment Q (Stone, IAEA, INDC(NDS)-0833, 2021).", "The gradient at Pd is what is left of large parts that cancel. In our repeats of gradients over 0.3 × 10²¹ V/m² that passed our other checks, our DFT code's and VASP's sizes differed by over a quarter at 3 of 36 sites of Pd and 12 of 55 of Pt.", "The gradient at Ni is less sure than the known error says. In our repeats of gradients over 0.3 × 10²¹ V/m² that passed our other checks, our DFT code's and VASP's sizes differed by over a quarter at 17 of 48 sites of Ni and 12 of 44 of Ir, against 4% of all others."], "caution": "Some of these results are doubtful; see the notes after them.", "values": {"sites": {"Sc": {"Vzz_1e21_V_per_m2": 0.88, "asymmetry": 0.87, "isotope": "45Sc", "quadrupole_coupling_size_MHz": 4.67, "highest_NQR_line_MHz": 0.919}, "Ni": {"Vzz_1e21_V_per_m2": 2.59, "asymmetry": 0.0, "isotope": "61Ni", "quadrupole_coupling_size_MHz": 10.2, "highest_NQR_line_MHz": 5.08}, "Pd": {"Vzz_1e21_V_per_m2": 13.1, "asymmetry": 0.0, "isotope": "105Pd", "quadrupole_coupling_size_MHz": 208, "highest_NQR_line_MHz": 62.5}, "Al": {"Vzz_1e21_V_per_m2": 0.35, "asymmetry": 0.6, "Vzz_axis": "along c", "isotope": "27Al", "quadrupole_coupling_size_MHz": 1.26, "highest_NQR_line_MHz": 0.356}}}, "structure": {"cell": {"a": 6.997, "c": 3.588}, "sites": [["Sc", "3f", 0.4048, 0, 0], ["Ni", "1a", 0, 0, 0], ["Pd", "2d", "1/3", "2/3", 0.5], ["Al", "3g", 0.76, 0, 0.5]], "relaxed_in": "r²SCAN", "starting_structure": "a calculated one from the Open Quantum Materials Database"}, "ground_state": {"method": "r²SCAN", "program": "our DFT code", "energy_above_hull_meV_per_atom": 0, "magnetic_order": "none"}, "notes_on_the_results": {"notes": ["At Al, a coarser mesh of k-points changes the gradient by 19%.", "By Löwdin's projections, Al's p orbital along the axis of Vzz holds 0.84 electrons, and the two across it 0.86 each on average. These counts move charge from anions to cations, so they compare only between sites with like neighbours, and to about 0.03 electron. In our tests an imbalance of under 0.2 electron followed the gradient poorly.", "At Sc, Ni and Pd, a coarser mesh of k-points may change the gradient by up to a quarter, or by 0.04 × 10²¹ V/m² where it is small.", "Where the asymmetry is near 1, Vzz's sign and axis say little."]}, "run_times": {"this_property": ["Our DFT code, r²SCAN single point with electric field gradients (9 atoms, 3,312 k-points): 27 s on 16 vCPUs (AMD EPYC).", "Our DFT code, r²SCAN single point with electric field gradients (9 atoms, 1,458 k-points): 31 s on 4 vCPUs (AMD EPYC).", "Our DFT code, r²SCAN single point (9 atoms, 686 k-points): 24 s on 4 vCPUs (AMD EPYC).", "Together these used 11 vCPU-minutes."]}}